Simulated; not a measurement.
{"material": "amorphous Ge₂₇As₆Se₄₀Te₂₇", "family": "selector and phase-change alloys", "design": {"base": "Se", "second": "As", "second_percent": 6, "third": "Ge", "third_percent": 27, "fourth": "Te", "fourth_percent": 27}, "nominal_atomic_percent": {"As": 6.0, "Ge": 27.0, "Se": 40.0, "Te": 27.0}, "method": "One cell of this glass, which learned potentials quenched from the melt and DFT then relaxed. One cell's values scatter about the glass's. The melts were cooled under a load, which was chosen to bring six trial glasses near their measured densities. So fast a quench leaves more disorder than a real glass has, and the composition may really crystallise or unmix. VASP then calculated the cells in r²SCAN+rVV10 at one k-point, without spin. A cell counts as relaxed if no force is over 0.15 eV/Å. A learned potential proposes how the ions follow a strain or a field, and directions in which it slides are pinned. That can leave one cell's modulus a fifth too high. The moduli are Voigt's averages, an upper bound. Neighbours are counted within 0.4 Å of the sum of their covalent radii but not across four-membered rings, and their means are over the atoms. The mean bond length averages each kind of bond's median. The formation energy is from the elements' crystals and molecules, whose runs had their own cutoff and k-meshes, with no correction. The electrons' responses are plain r²SCAN's. The spectrum is of independent electrons on a finer mesh, with the empty bands raised by HSE06's shift. Tauc's line is fitted where α is 100,000 to 400,000 per cm. The index is at 1550 nm, from that spectrum alone. The index leaves out the defects' absorption, below the Tauc gap or under 0.25 eV in r²SCAN. A nearly gapless cell's index can be a fifth from the others'.", "check_against_measurements": {"summary": "Against measurements on chalcogenide films and glasses, this method's mean error, and its root-mean-square error in a change, were: density 3% low and 4% (32 cases, and 1 with no value); Young's modulus 14% low and 20% (32 cases); index 7% high and 11% (18 cases); dielectric constant κ 4% high and 24% (8 cases, and 2 with no value); Tauc gap 22% low and 29% (27 cases). Over amorphous materials of all sorts, they were 1% high and 2% for 50 bond lengths, and 1% high and 13% for 53 coordination numbers. Between like materials the Tauc gap did no better than predicting no change. There were too few cases to judge dielectric constant κ. No formation energy or thermal conductivity was compared.", "properties": {"density": {"bar": "met", "least_change_taken_as_resolved": "10%"}, "Young's modulus": {"bar": "missed, with an error in a change of 20%, against a bar of 13% and 44% for predicting no change", "least_change_taken_as_resolved": "22%"}, "refractive index": {"bar": "missed, with an error in a change of 11%, against a bar of 3.5% and 22% for predicting no change", "least_change_taken_as_resolved": "13%"}, "mean bond length": {"bar": "missed, with an error in a change of 2.7% among films, against a bar of 2% and 22% for predicting no change", "least_change_taken_as_resolved": "4%"}, "mean coordination number": {"bar": "missed, with an error in a change of 13% (15% among films), against a bar of 10% and 69% for predicting no change", "least_change_taken_as_resolved": "17%"}}, "failed": {"Tauc gap, between like materials": "an error in a change of 29%, against a bar of 9% and 24% for predicting no change"}}, "atoms_in_the_cell": {"As": 6, "Ge": 27, "Se": 40, "Te": 27}, "density_g_per_cm3": 4.697, "youngs_modulus_gpa": 17.647, "mean_coordination": 2.62, "mean_bond_length_angstrom": 2.498, "formation_energy_ev_per_atom": -0.077, "static_dielectric_constant": 14.722, "refractive_index": 3.193, "tauc_gap_ev": 1.029, "bulk_modulus_gpa": 13.303, "shear_modulus_gpa": 6.899, "electronic_dielectric_constant": 9.231, "hse06_gap_between_levels_at_gamma_ev": 1.075, "failures": [], "structure_from_the_learned_potential": {"cubic_cell_side_angstrom": 14.646, "positions_angstrom": {"As": [[3.1, 0.685, 7.146], [8.186, 4.643, 12.138], [14.2, 2.798, 0.593], [0.77, 13.24, 9.082], [2.176, 4.979, 9.448], [11.488, 3.908, 6.811]], "Ge": [[6.143, 7.414, 4.325], [8.118, 4.642, 2.823], [10.038, 7.784, 11.887], [6.901, 0.421, 2.3], [3.822, 5.705, 1.56], [6.766, 11.587, 3.238], [8.521, 2.924, 10.284], [3.091, 13.013, 9.949], [1.299, 5.266, 13.246], [9.822, 0.661, 6.872], [5.905, 7.037, 1.773], [10.182, 1.863, 3.421], [4.337, 6.494, 5.89], [1.574, 6.158, 3.711], [13.284, 9.99, 2.027], [7.418, 9.252, 5.572], [8.537, 12.509, 7.509], [12.307, 10.499, 13.259], [5.356, 4.64, 8.239], [0.532, 10.925, 5.327], [2.411, 13.399, 5.747], [9.315, 9.088, 9.033], [4.92, 10.523, 0.92], [7.358, 0.875, 12.905], [4.466, 13.206, 13.149], [13.967, 2.857, 3.13], [1.004, 14.426, 3.216]], "Se": [[12.222, 7.893, 2.194], [1.125, 0.893, 8.466], [8.864, 7.942, 7.005], [6.378, 1.776, 11.002], [4.145, 3.716, 10.032], [14.585, 13.314, 5.241], [12.378, 1.283, 4.024], [14.13, 9.58, 14.476], [6.951, 11.794, 0.889], [7.992, 8.016, 10.72], [10.394, 5.563, 12.638], [7.826, 5.721, 4.903], [10.163, 9.483, 13.516], [3.001, 4.309, 3.299], [3.917, 10.944, 10.576], [10.397, 4.045, 2.521], [14.33, 5.188, 0.332], [9.423, 11.413, 9.424], [7.924, 6.114, 1.002], [4.637, 14.047, 8.427], [3.172, 13.594, 3.486], [2.616, 11.14, 6.496], [11.789, 1.677, 7.763], [5.067, 7.055, 8.122], [8.753, 2.102, 5.317], [4.356, 4.127, 6.151], [8.149, 0.026, 8.435], [0.153, 14.401, 1.063], [1.098, 7.445, 12.411], [0.797, 10.114, 3.141], [2.1, 7.309, 5.742], [6.508, 13.733, 4.249], [10.219, 13.156, 5.91], [8.447, 13.502, 12.81], [8.688, 10.268, 3.803], [7.586, 3.928, 8.218], [13.789, 9.777, 6.834], [2.204, 7.46, 1.798], [3.011, 14.541, 11.824], [1.08, 1.857, 4.351]], "Te": [[4.553, 10.164, 3.475], [10.442, 5.179, 8.901], [0.941, 3.551, 11.312], [8.582, 2.903, 14.077], [11.855, 12.899, 14.128], [14.536, 13.596, 11.548], [6.242, 12.105, 11.604], [11.425, 2.226, 13.796], [3.621, 4.3, 13.99], [6.317, 11.255, 6.871], [11.767, 8.2, 9.826], [2.811, 7.344, 10.491], [11.717, 1.844, 11.139], [11.614, 10.217, 5.526], [13.132, 10.491, 10.784], [11.822, 13.684, 10.857], [2.901, 11.777, 14.589], [6.154, 2.865, 2.783], [5.343, 8.358, 14.254], [5.347, 0.575, 0.031], [13.885, 4.78, 7.472], [13.774, 5.242, 4.157], [11.799, 12.086, 2.206], [11.0, 7.777, 4.479], [12.991, 4.932, 10.176], [9.371, 0.15, 1.601], [1.961, 1.768, 0.383]]}}, "structure_relaxed_by_dft": {"cubic_cell_side_angstrom": 14.716, "positions_angstrom": {"As": [[3.044, 0.751, 7.267], [8.326, 4.425, 11.95], [14.251, 2.877, 0.539], [0.654, 13.153, 9.095], [2.199, 5.08, 9.466], [11.67, 3.774, 6.908]], "Ge": [[6.166, 7.441, 4.399], [8.069, 4.702, 2.721], [10.104, 7.693, 11.837], [6.525, 0.167, 2.598], [3.948, 5.846, 1.56], [6.688, 11.759, 3.764], [8.58, 2.653, 10.053], [2.98, 12.965, 9.955], [1.427, 5.393, 13.332], [9.833, 0.591, 6.911], [6.011, 7.206, 1.839], [10.148, 1.894, 3.487], [4.322, 6.557, 5.887], [1.605, 6.23, 3.661], [13.394, 10.132, 1.995], [7.503, 9.125, 5.747], [8.552, 12.482, 7.574], [12.344, 10.505, 13.28], [5.416, 4.732, 8.26], [0.597, 11.101, 5.277], [2.432, 13.639, 5.7], [9.411, 9.046, 8.971], [4.92, 10.819, 1.176], [7.299, 0.838, 12.827], [4.48, 13.33, 13.124], [13.987, 2.941, 3.07], [1.059, 14.58, 3.106]], "Se": [[12.408, 8.003, 2.165], [0.995, 0.764, 8.498], [9.057, 7.766, 6.973], [6.373, 1.865, 10.95], [4.174, 3.829, 10.056], [14.674, 13.48, 5.103], [12.417, 1.381, 4.009], [14.218, 9.704, 14.513], [6.886, 12.198, 1.386], [8.056, 7.965, 10.65], [10.472, 5.473, 12.604], [7.836, 5.719, 4.865], [10.251, 9.384, 13.497], [3.127, 4.451, 3.299], [3.853, 10.925, 10.607], [10.351, 4.058, 2.532], [14.449, 5.268, 0.284], [9.821, 11.349, 9.255], [8.03, 6.33, 1.005], [4.511, 13.981, 8.39], [3.261, 13.805, 3.442], [2.609, 11.414, 6.545], [11.858, 1.514, 7.791], [5.07, 7.164, 8.11], [8.849, 2.23, 5.481], [4.362, 4.203, 6.195], [8.307, 14.652, 8.614], [0.146, 14.522, 0.954], [1.146, 7.548, 12.45], [0.857, 10.238, 3.102], [2.101, 7.405, 5.698], [6.454, 13.731, 4.967], [10.108, 13.19, 5.839], [8.4, 13.531, 12.704], [8.624, 10.349, 4.035], [7.638, 4.053, 8.214], [13.931, 9.972, 6.802], [2.26, 7.564, 1.755], [2.933, 14.527, 11.769], [1.103, 1.957, 4.216]], "Te": [[4.514, 10.253, 3.683], [10.523, 5.035, 8.938], [1.061, 3.674, 11.363], [8.613, 2.827, 14.039], [11.834, 12.923, 14.146], [14.513, 13.507, 11.582], [6.224, 12.147, 11.583], [11.375, 2.128, 13.918], [3.715, 4.389, 14.088], [6.442, 10.844, 7.394], [11.839, 8.13, 9.815], [2.844, 7.432, 10.531], [11.87, 1.784, 11.253], [11.722, 10.29, 5.517], [13.272, 10.383, 10.836], [11.806, 13.668, 10.938], [2.936, 11.963, 14.708], [6.188, 3.0, 2.426], [5.525, 8.732, 14.51], [5.345, 0.62, 14.516], [14.039, 4.509, 7.813], [13.915, 5.289, 4.21], [11.815, 12.156, 2.183], [11.156, 7.868, 4.433], [12.968, 4.799, 10.433], [9.189, 0.125, 1.882], [1.914, 1.773, 0.319]]}}, "run_times": ["melt and quench on a learned NEP in LAMMPS, and an anneal on PET-MAD-S 1.6, 6 runs (100 atoms): 1,084 to 1,138 s each on 4 vCPUs (AMD EPYC).", "r²SCAN+rVV10 relaxation in VASP, 6 runs (100 atoms): 675 to 2,624 s each on 16 vCPUs (AMD EPYC).", "r²SCAN response to a field in VASP, 3 runs (100 atoms): 2,309 to 3,761 s each on 16 vCPUs (AMD EPYC).", "r²SCAN+rVV10 force constants in VASP, 3 runs (100 atoms): 563 to 852 s each on 16 vCPUs (AMD EPYC).", "r²SCAN+rVV10 elastic constants in VASP, 6 runs (100 atoms): 961 to 1,657 s each on 16 vCPUs (AMD EPYC, Intel Xeon).", "HSE06 levels in VASP, 4 runs (100 atoms): 180 to 243 s each on 16 vCPUs (AMD EPYC).", "r²SCAN optical spectrum in VASP, 4 runs (100 atoms): 615 to 1,044 s each on 16 vCPUs (AMD EPYC).", "r²SCAN response to a field in VASP, with no result: 7,709 s on 16 vCPUs (AMD EPYC)."]}